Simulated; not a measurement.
{"material": "monolayer MoSi₂N₄ on Pt(110)", "family": "contacts to monolayer semiconductors", "design": {"channel": "MoSi2N4", "contact": "Pt", "face": "(110)"}, "system": "monolayer MoSi₂N₄ on Pt(110)", "channel": "MoSi₂N₄", "contact": "Pt", "contact_structure": "fcc", "contact_face": "(110)", "method": "One unstrained sheet on a slab of the contact, relaxed in r²SCAN+rVV10 by our DFT code, with 0.1 eV of Gaussian smearing, from a structure that the learned potential PET-MAD had chosen and relaxed. The Fermi level and the electrostatic potential are from r²SCAN+rVV10 single points in our DFT code. The work of separation is from r²SCAN+rVV10 single points on the whole and its two parts, in our DFT code. The free sheet's HSE06 band edges, from our DFT code, with corrections for spin–orbit coupling and the k-mesh from r²SCAN+rVV10 in VASP 6.6.1 (our patched build), are placed by the electrostatic potential at the sheet's innermost atoms. The values are the cells' weighted mean. The sheet can shift the work function even of this contact's underside, so that is taken from a single point on each bare slab, with the contact's atoms left in place, in r²SCAN+rVV10 in our DFT code. The change in the vacuum level is counted from that bare underside too, so it includes any change that the sheet makes by moving the contact's top atoms.", "check_against_measurements": {"summary": "Against published spectra of 18 monolayers on clean conductors (such as those of Bruix et al.), hole barriers were 0.20 eV off (root mean square, and 0.64 at worst), and the change from one channel to another 0.13 eV off, while three monolayer transistors' electron barriers (Xing et al. and Liu et al.) were 0.16 to 0.63 eV under the calculated ones. The change from one contact to another is much less sure: in those spectra it was 0.23 eV off, no better than predicting no change (0.20), and in devices, mostly of thicker flakes that were calculated as one sheet, it was 0.34 eV off against 0.42, a gain that rests on one laboratory's series, with only 5 of 14 large calculated changes measured at half their size or more. One more measured contact gave no result, as its relaxation didn't settle. A later comparison, with one spectrum each of MoSSe, WSSe, PtTe₂, phosphorene, arsenene and PbI₂ (such as that of Sakano et al.), was worse: their hole barriers were 0.38 eV off (0.73 for phosphorene), and a change of channel 0.41 eV, against 0.73 for predicting none. Beyond those, only the dichalcogenides of Mo and W, PtSe₂, InSe and GaSe were compared. The other properties, the metallic compounds and most of the other contacts weren't.", "properties": {"electron barrier": {"bar": "missed, with an error of 0.23 eV in a change of contact in spectra, against 0.20 for predicting no change, though it met the bar in devices and, over all the spectra, for a change of channel", "least_change_taken_as_resolved": "0.45 eV"}, "hole barrier": {"bar": "missed, with an error of 0.23 eV in a change of contact in spectra, against 0.20 for predicting no change, though it met the bar in devices and, over all the spectra, for a change of channel", "least_change_taken_as_resolved": "0.45 eV"}}, "failed": {"a barrier's change between two contacts, against spectra": "an error in a change of 0.23 eV, against a bar of 0.40 and 0.20 for predicting no change, though it beat that against devices"}}, "limits": "This is an ideal, clean and static contact to an undoped sheet, unlike a metal that is evaporated straight onto one. The free sheet's edges are moved rigidly, which leaves out the contact's screening of the gap and the mixing of their states. Barriers read from transistors can be far lower. Only pure Fe, Co and Ni have spin, and no charge density wave is looked for, though a contact's free top layer can relax into one. A thin slab's work function and the change in its vacuum level swing with its thickness, and the sheet can settle differently on each slab. Here the two slabs' changes are 0.24 eV apart (4.5% of the work function).", "definitions": "The electron barrier is the sheet's conduction edge less the Fermi level, and the hole barrier the Fermi level less its valence edge. The spacing is between the two facing planes of atoms. Each element of the sheet's lower face counts as a plane of its own, and the spacing is to the mean height of whichever lies lower. The work of separation parts the two without letting either relax.", "free_sheet": {"structure": "MoSi₂N₄ type (α₁)", "lattice_A": [2.889, 2.889], "ionisation_energy_eV": 5.873, "electron_affinity_eV": 3.496}, "values": {"electron_barrier_eV": 0.442, "hole_barrier_eV": 1.935, "work_function_of_slab_underside_eV": 5.379, "vacuum_level_change_on_adding_sheet_eV": -1.45, "rigid_work_of_separation_J_per_m2": 0.747, "spacing_between_outer_planes_A": 2.378}, "cells": [{"contact_thickness": "6 planes", "contact_strains": [0.0411, -0.0437], "area_A2": 43.38, "weight": 0.5, "values": {"electron_barrier_eV": 0.431, "hole_barrier_eV": 1.946, "work_function_of_slab_underside_eV": 5.489, "vacuum_level_change_on_adding_sheet_eV": -1.569, "rigid_work_of_separation_J_per_m2": 0.753, "spacing_between_outer_planes_A": 2.323}, "largest_force_eV_per_A": 0.023, "structure_from_learned_potential": {"cell_A": [[2.889, 0.0, 0.0], [0.0, 15.013, 0.0], [0.0, 0.0, 30.17]], "symbols": ["Mo", "N", "Si", "N", "N", "Si", "N", "Mo", "N", "Si", "N", "N", "Si", "N", "Mo", "N", "Si", "N", "N", "Si", "N", "Mo", "N", "Si", "N", "N", "Si", "N", "Mo", "N", "Si", "N", "N", "Si", "N", "Mo", "N", "Si", "N", "N", "Si", "N", "Pt", "Pt", "Pt", "Pt", "Pt", "Pt", "Pt", "Pt", "Pt", "Pt", "Pt", "Pt", "Pt", "Pt", "Pt", "Pt", "Pt", "Pt", "Pt", "Pt", "Pt", "Pt", "Pt", "Pt"], "positions_A": [[2.181, 6.04, 19.663], [2.168, 7.707, 20.925], [2.17, 7.707, 22.662], [3.616, 6.874, 23.165], [2.16, 7.697, 18.401], [2.143, 7.722, 16.683], [3.586, 6.879, 16.154], [3.609, 8.54, 19.667], [3.607, 10.211, 20.932], [3.612, 10.209, 22.667], [5.057, 9.375, 23.17], [3.603, 10.226, 18.424], [3.591, 10.201, 16.711], [5.035, 9.385, 16.236], [2.161, 11.048, 19.676], [2.164, 12.717, 20.924], [2.17, 12.713, 22.66], [3.614, 11.88, 23.166], [2.152, 12.715, 18.385], [2.152, 12.712, 16.672], [3.583, 11.867, 16.149], [3.611, 13.547, 19.663], [3.621, 15.214, 20.926], [3.62, 15.214, 22.663], [5.065, 14.381, 23.166], [3.63, 15.203, 18.402], [3.65, 15.228, 16.684], [5.097, 14.386, 16.153], [2.182, 16.047, 19.667], [2.183, 17.716, 20.932], [2.178, 17.715, 22.666], [3.623, 16.882, 23.17], [2.188, 17.732, 18.423], [2.202, 17.707, 16.71], [3.648, 16.891, 16.236], [3.631, 18.554, 19.675], [3.626, 20.223, 20.923], [3.621, 20.219, 22.66], [5.066, 19.386, 23.165], [3.638, 20.22, 18.385], [3.641, 20.218, 16.672], [5.1, 19.373, 16.148], [0.168, 11.302, 13.896], [0.152, 7.468, 13.904], [-0.165, 3.8, 13.896], [-0.152, -0.04, 13.901], [1.449, 13.138, 12.531], [1.546, 9.381, 12.614], [1.441, 5.633, 12.53], [1.345, 1.876, 12.615], [0.0, 0.0, 11.197], [0.0, 11.26, 11.197], [0.0, 7.507, 11.197], [0.0, 3.753, 11.197], [1.445, 1.877, 9.717], [1.445, 13.136, 9.717], [1.445, 9.383, 9.717], [1.445, 5.63, 9.717], [0.0, 3.753, 8.252], [0.0, 0.0, 8.252], [0.0, 11.26, 8.252], [0.0, 7.507, 8.252], [1.445, 5.63, 7.0], [1.445, 1.877, 7.0], [1.445, 13.136, 7.0], [1.445, 9.383, 7.0]]}, "structure_after_dft": {"cell_A": [[2.889, 0.0, 0.0], [0.0, 15.013, 0.0], [0.0, 0.0, 30.17]], "symbols": ["Mo", "N", "Si", "N", "N", "Si", "N", "Mo", "N", "Si", "N", "N", "Si", "N", "Mo", "N", "Si", "N", "N", "Si", "N", "Mo", "N", "Si", "N", "N", "Si", "N", "Mo", "N", "Si", "N", "N", "Si", "N", "Mo", "N", "Si", "N", "N", "Si", "N", "Pt", "Pt", "Pt", "Pt", "Pt", "Pt", "Pt", "Pt", "Pt", "Pt", "Pt", "Pt", "Pt", "Pt", "Pt", "Pt", "Pt", "Pt", "Pt", "Pt", "Pt", "Pt", "Pt", "Pt"], "positions_A": [[2.168, 6.024, 19.663], [2.159, 7.691, 20.906], [2.159, 7.692, 22.643], [3.604, 6.859, 23.14], [2.155, 7.683, 18.408], [2.147, 7.7, 16.662], [3.59, 6.848, 16.192], [3.6, 8.524, 19.66], [3.597, 10.191, 20.916], [3.601, 10.193, 22.65], [5.046, 9.359, 23.145], [3.593, 10.207, 18.436], [3.578, 10.187, 16.704], [5.023, 9.372, 16.262], [2.15, 11.029, 19.676], [2.153, 12.701, 20.91], [2.158, 12.697, 22.645], [3.602, 11.863, 23.142], [2.145, 12.69, 18.414], [2.134, 12.694, 16.689], [3.568, 11.856, 16.181], [3.598, 13.531, 19.662], [3.608, 15.197, 20.906], [3.607, 15.199, 22.643], [5.051, 14.366, 23.14], [3.611, 15.19, 18.408], [3.62, 15.207, 16.662], [5.066, 14.354, 16.193], [2.166, 16.031, 19.66], [2.169, 17.697, 20.916], [2.165, 17.7, 22.65], [3.61, 16.865, 23.145], [2.173, 17.714, 18.436], [2.188, 17.694, 16.705], [3.633, 16.879, 16.262], [3.616, 18.535, 19.676], [3.614, 20.208, 20.911], [3.608, 20.204, 22.645], [5.053, 19.369, 23.142], [3.622, 20.197, 18.414], [3.633, 20.2, 16.689], [5.088, 19.363, 16.181], [0.16, 11.3, 13.867], [0.068, 7.485, 13.911], [-0.162, 3.793, 13.866], [-0.071, -0.021, 13.91], [1.47, 13.157, 12.558], [1.528, 9.37, 12.633], [1.418, 5.65, 12.558], [1.359, 1.864, 12.633], [0.0, 0.0, 11.184], [0.0, 11.26, 11.184], [0.0, 7.507, 11.184], [0.0, 3.753, 11.184], [1.445, 1.877, 9.783], [1.445, 13.136, 9.783], [1.445, 9.383, 9.783], [1.445, 5.63, 9.783], [0.0, 3.753, 8.32], [0.0, 0.0, 8.32], [0.0, 11.26, 8.32], [0.0, 7.507, 8.32], [1.445, 5.63, 7.078], [1.445, 1.877, 7.078], [1.445, 13.136, 7.078], [1.445, 9.383, 7.078]]}}, {"contact_thickness": "7 planes", "contact_strains": [0.0411, -0.0437], "area_A2": 43.38, "weight": 0.5, "values": {"electron_barrier_eV": 0.453, "hole_barrier_eV": 1.924, "work_function_of_slab_underside_eV": 5.27, "vacuum_level_change_on_adding_sheet_eV": -1.33, "rigid_work_of_separation_J_per_m2": 0.742, "spacing_between_outer_planes_A": 2.432}, "largest_force_eV_per_A": 0.027, "structure_from_learned_potential": {"cell_A": [[2.889, 0.0, 0.0], [0.0, 15.013, 0.0], [0.0, 0.0, 31.607]], "symbols": ["Mo", "N", "Si", "N", "N", "Si", "N", "Mo", "N", "Si", "N", "N", "Si", "N", "Mo", "N", "Si", "N", "N", "Si", "N", "Mo", "N", "Si", "N", "N", "Si", "N", "Mo", "N", "Si", "N", "N", "Si", "N", "Mo", "N", "Si", "N", "N", "Si", "N", "Pt", "Pt", "Pt", "Pt", "Pt", "Pt", "Pt", "Pt", "Pt", "Pt", "Pt", "Pt", "Pt", "Pt", "Pt", "Pt", "Pt", "Pt", "Pt", "Pt", "Pt", "Pt", "Pt", "Pt", "Pt", "Pt", "Pt", "Pt"], "positions_A": [[0.721, 2.269, 21.1], [0.732, 3.936, 22.362], [0.731, 3.936, 24.098], [2.176, 3.103, 24.602], [0.739, 3.927, 19.838], [0.759, 3.949, 18.118], [2.206, 3.108, 17.593], [2.182, 4.769, 21.103], [2.183, 6.439, 22.368], [2.179, 6.438, 24.103], [3.624, 5.604, 24.606], [2.187, 6.454, 19.859], [2.201, 6.431, 18.144], [3.647, 5.613, 17.668], [0.742, 7.276, 21.112], [0.737, 8.946, 22.36], [0.732, 8.941, 24.097], [2.178, 8.108, 24.602], [0.748, 8.942, 19.824], [0.752, 8.941, 18.109], [2.21, 8.097, 17.587], [2.181, 9.775, 21.1], [2.169, 11.442, 22.363], [2.171, 11.442, 24.1], [3.617, 10.609, 24.603], [2.162, 11.434, 19.839], [2.146, 11.456, 18.118], [3.589, 10.614, 17.595], [0.721, 12.276, 21.104], [0.718, 13.945, 22.368], [0.724, 13.944, 24.103], [2.169, 13.11, 24.607], [0.715, 13.96, 19.86], [0.704, 13.938, 18.144], [2.148, 13.12, 17.668], [2.162, 14.783, 21.112], [2.164, 16.452, 22.36], [2.171, 16.448, 24.097], [3.615, 15.614, 24.602], [2.153, 16.45, 19.824], [2.153, 16.448, 18.108], [3.585, 15.604, 17.589], [0.132, 11.232, 15.294], [-0.143, 7.54, 15.286], [-0.131, 3.722, 15.292], [0.144, 0.029, 15.286], [1.546, 13.133, 14.033], [1.441, 9.386, 13.966], [1.345, 5.628, 14.035], [1.448, 1.877, 13.966], [0.0, 0.0, 12.579], [0.0, 11.26, 12.579], [0.0, 7.507, 12.579], [0.0, 3.753, 12.579], [1.445, 1.877, 11.146], [1.445, 13.136, 11.146], [1.445, 9.383, 11.146], [1.445, 5.63, 11.146], [0.0, 3.753, 9.738], [0.0, 0.0, 9.738], [0.0, 11.26, 9.738], [0.0, 7.507, 9.738], [1.445, 5.63, 8.238], [1.445, 1.877, 8.238], [1.445, 13.136, 8.238], [1.445, 9.383, 8.238], [0.0, 7.507, 7.0], [0.0, 3.753, 7.0], [0.0, 0.0, 7.0], [0.0, 11.26, 7.0]]}, "structure_after_dft": {"cell_A": [[2.889, 0.0, 0.0], [0.0, 15.013, 0.0], [0.0, 0.0, 31.607]], "symbols": ["Mo", "N", "Si", "N", "N", "Si", "N", "Mo", "N", "Si", "N", "N", "Si", "N", "Mo", "N", "Si", "N", "N", "Si", "N", "Mo", "N", "Si", "N", "N", "Si", "N", "Mo", "N", "Si", "N", "N", "Si", "N", "Mo", "N", "Si", "N", "N", "Si", "N", "Pt", "Pt", "Pt", "Pt", "Pt", "Pt", "Pt", "Pt", "Pt", "Pt", "Pt", "Pt", "Pt", "Pt", "Pt", "Pt", "Pt", "Pt", "Pt", "Pt", "Pt", "Pt", "Pt", "Pt", "Pt", "Pt", "Pt", "Pt"], "positions_A": [[0.712, 2.262, 21.105], [0.72, 3.929, 22.35], [0.719, 3.929, 24.086], [2.164, 3.096, 24.583], [0.725, 3.923, 19.855], [0.735, 3.939, 18.114], [2.181, 3.094, 17.632], [2.168, 4.762, 21.104], [2.17, 6.43, 22.356], [2.166, 6.43, 24.09], [3.61, 5.596, 24.586], [2.172, 6.441, 19.873], [2.184, 6.427, 18.139], [3.629, 5.607, 17.686], [0.726, 7.266, 21.113], [0.724, 8.937, 22.352], [0.72, 8.934, 24.087], [2.164, 8.1, 24.584], [0.73, 8.931, 19.855], [0.737, 8.934, 18.126], [2.191, 8.097, 17.628], [2.168, 9.768, 21.105], [2.16, 11.435, 22.35], [2.16, 11.436, 24.086], [3.606, 10.602, 24.583], [2.156, 11.429, 19.855], [2.146, 11.446, 18.114], [3.589, 10.601, 17.631], [0.712, 12.269, 21.104], [0.711, 13.936, 22.356], [0.714, 13.937, 24.09], [2.159, 13.103, 24.586], [0.708, 13.947, 19.872], [0.697, 13.933, 18.139], [2.141, 13.113, 17.686], [2.154, 14.773, 21.113], [2.156, 16.444, 22.352], [2.16, 16.44, 24.087], [3.605, 15.606, 24.584], [2.15, 16.438, 19.855], [2.144, 16.441, 18.126], [3.579, 15.604, 17.627], [0.092, 11.222, 15.225], [-0.122, 7.54, 15.207], [-0.093, 3.716, 15.225], [0.12, 0.034, 15.207], [1.526, 13.129, 14.018], [1.436, 9.388, 13.94], [1.362, 5.622, 14.018], [1.452, 1.882, 13.941], [0.0, 0.0, 12.541], [0.0, 11.26, 12.541], [0.0, 7.507, 12.541], [0.0, 3.753, 12.541], [1.445, 1.877, 11.143], [1.445, 13.136, 11.143], [1.445, 9.383, 11.143], [1.445, 5.63, 11.143], [0.0, 3.753, 9.789], [0.0, 0.0, 9.789], [0.0, 11.26, 9.789], [0.0, 7.507, 9.789], [1.445, 5.63, 8.294], [1.445, 1.877, 8.294], [1.445, 13.136, 8.294], [1.445, 9.383, 8.294], [0.0, 7.507, 7.087], [0.0, 3.753, 7.087], [0.0, 0.0, 7.087], [0.0, 11.26, 7.087]]}}], "run_times": ["starting structure from the learned potential PET-MAD, 2 runs (66 to 70 atoms): 82 to 84 s each on 16 vCPUs (AMD EPYC).", "r²SCAN+rVV10 relaxation in our DFT code, 2 runs (66 to 70 atoms): 401 to 619 s each on 16 vCPUs (AMD EPYC).", "r²SCAN+rVV10 single point in our DFT code (66 atoms): 308 s on 16 vCPUs (Intel Xeon).", "r²SCAN+rVV10 single points on the whole and its two parts in our DFT code, 2 runs (66 to 70 atoms): 135 to 299 s each on 16 vCPUs (AMD EPYC).", "r²SCAN+rVV10 single point in our DFT code (70 atoms): 118 s on 60 vCPUs (AMD EPYC).", "single point in r²SCAN+rVV10, in our DFT code, 2 runs (24 to 28 atoms): 74 to 112 s each on 8 vCPUs (AMD EPYC)."]}